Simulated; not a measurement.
{"property": "formation energy and charge levels of a defect in a 2D semiconductor or insulator", "host": "monolayer WSe₂ (2H) under 2% biaxial tension", "formula": "WSe2", "defect": "Cl on a site of Se", "symbol": "Cl_Se", "series": ["Atoms on a site of Se, in monolayer WSe₂ under 2% biaxial tension, with what is put in changing", "Cl_Se in monolayer WSe₂, with the biaxial strain changing"], "method": "Plane-wave PAW DFT in our DFT code, on a free-standing monolayer that repeats only in its plane, with no symmetry and no vibrations. r²SCAN+rVV10 made 59 rough relaxations in a cell of 48 sites at one k-point, from different sites, remade bonds, random moves and net spins, and from the lowest neutral shapes among 120 relaxations in the learned potential PET-MAD and in another. r²SCAN+rVV10 relaxed the lowest few at each charge in the main cell of 108 sites at Γ, and HSE06, which has no dispersion here, relaxed the lowest few of those, and each charge's shape at the next. r²SCAN+rVV10 also tried HSE06's lowest. rev-vdW-DF2 relaxed only r²SCAN+rVV10's lowest, or failing that HSE06's. Each of these three functionals has its own lattice, which is strained and held. Forces were brought under 0.025 eV/Å. The charges from −2 to +2 were tried. The screened hybrid is a single point on HSE06's structure. It is r²SCAN with a share of exact exchange that follows the sheet's calculated screening, from 6% at short range to 100% at long range. Spin–orbit coupling is only in the values that name it, which are single points with any moment along the normal. Each listed charge's lowest state in the main cell was tested by our DFT code's search for lower electronic states. A charged cell is corrected to a lone defect by our own form of the dielectric-slab correction (after Komsa and others, Phys. Rev. X 4, 031044), with r²SCAN+rVV10's static polarisabilities and the far atoms' potentials.", "lab_check_and_known_error": "This kind missed its lab check for levels, sites and ionisation energies, and passed it for the type of doping. The levels were measured by tunnelling in Mo and W dichalcogenides on substrates, while these sheets are free, and are themselves uncertain by 0.1 to 0.35 eV. With spin–orbit shifts added, HSE06's one-electron levels missed 21 measured depths by 0.30 eV on average (14% of the gap, against a mark of 10%), mostly by being shallower, and ordered 87% of clearly different pairs rightly. Its charge transition levels missed 12 by 0.29 eV (15%), the screened hybrid's by 0.27 (14%), and both ordered only 55% rightly. HSE06 had the measured type of doping in 24 of 26 cases, and the site, shape or spin in 10 of 14, some of them measured on thicker crystals, and two hosts' ionisation energies missed by 3% on average. Before doubtful measurements were set aside those were 25 of 29, 10 of 15 and, for three hosts, 6%. No formation energy was checked against a measurement. In r²SCAN+rVV10, and mostly in Mo and W dichalcogenides, a cell about twice as large moved formation energies and levels by 0.02 eV on average (under 1% of the mean energy or gap), though a shallow carrier's can move by 0.2. In that functional VASP repeated 49 formation energies to 0.02 eV on average (0.7% of their mean size), and 99 levels to under 0.01 eV (0.3% of the gap). In 59 cases from across this kind, a search with three times the starts found an HSE06 state that was over 0.1 eV lower (4% of a typical gap) at 10 of 195 charges, by up to 0.85 eV, though at none in a Mo or W dichalcogenide.", "definitions": "A defect counts as named while its guests stay near their sites and no other atom leaves its own by most of a bond. Other defects of the same atoms, such as swaps, weren't searched in full. Charge transition levels are thermodynamic, between the lowest shapes and spins found at each charge, and include the weakly screened energy of charging a sheet in vacuum. Of the band gaps, only the screened hybrid's and G₀W₀'s have that energy too, so a level just beyond another method's edge (a negative depth) can be inside a free sheet's gap. The screened hybrid's depths can be a few tenths of an eV too large, as its gap is mostly wider than G₀W₀'s and lacks spin–orbit coupling. A substrate or a dielectric would narrow the gap, and make donors and acceptors shallower. A carrier spreads over the cell if its mean weight on the outer half of the atoms is over 60% of that on all. A charge that is only such a carrier isn't counted, and a method that doesn't hold a charge has no value for its levels. A defect that is positive at mid-gap acts as a donor, and one that is negative as an acceptor, while a neutral one may still be a deep trap. There two charges are given where a level lies within 0.1 eV, and a neutral defect's spread carrier counts as given up. The screening length is 2π times the in-plane polarisability. One-electron levels are Kohn–Sham eigenvalues above that method's valence band, aligned by the far atoms with no charge correction. They're among the ten bands on either side of the last filled one, less those that spread over the cell. Without spin or spin–orbit coupling each holds two electrons. HSE06's solid reservoirs have r²SCAN+rVV10's cells, which are scaled to its own minimum unless they hold layers, chains or molecules. In a limit that is rich in one of the host's elements, the monolayer sets the other's, and no further compound is considered. A method in which the monolayer is unstable against its elements has no such limits. Heights count from the bent sheet, and nearest atoms are in Å from the defect's middle, with z along the normal. Moments are Hirshfeld's. A small v is a vacancy.", "notes": ["Cl_Se(0) is counted, in r²SCAN+rVV10 and the runs that start from it, with another shape. There: One Cl lies 0.12 Å inwards from a site of Se, with 3 W at 2.50 Å.", "At the charge +2, r²SCAN+rVV10 didn't hold a further hole at the defect.", "At the charge -1, r²SCAN+rVV10 didn't hold a further electron at the defect.", "In r²SCAN+rVV10 the level to the charge -2 lies well inside the conduction band, and isn't listed."], "host_values": {"lattice_constants_Å": {"HSE06": [3.353], "r²SCAN+rVV10": [3.365], "rev-vdW-DF2": [3.37]}, "bonds_in_HSE06_Å": {"W–Se": [2.54]}, "band_gap_eV": {"HSE06": 1.79, "screened hybrid": 2.29, "r²SCAN+rVV10": 1.46, "rev-vdW-DF2": 1.37, "r²SCAN+rVV10 with spin–orbit coupling": 1.17}, "valence_band_from_the_vacuum_eV": {"HSE06": -5.56, "screened hybrid": -5.84, "r²SCAN+rVV10": -5.44, "rev-vdW-DF2": -5.41, "r²SCAN+rVV10 with spin–orbit coupling": -5.17}, "static_screening_length_in_r²SCAN+rVV10_Å": 45.5, "formation_energy_eV_per_formula_unit": {"HSE06": -1.91, "r²SCAN+rVV10": -1.59, "rev-vdW-DF2": -1.45}}, "formation_energy_when_neutral_eV": {"caution": "Some of these results are doubtful; see the notes after them.", "from Cl₂ gas and solid Se (P3_121)": {"HSE06": 1.46, "r²SCAN+rVV10": 1.02, "rev-vdW-DF2": 1.02}, "on the two limits": "They are lower bounds, since a guest's own compounds with the host's elements may form first, which can raise them by several eV.", "W-rich, with Cl from Cl₂ gas": {"HSE06": 0.51, "r²SCAN+rVV10": 0.22, "rev-vdW-DF2": 0.3}, "Se-rich, with Cl from Cl₂ gas": {"HSE06": 1.46, "r²SCAN+rVV10": 1.02, "rev-vdW-DF2": 1.02}, "notes_on_the_results": {"caution": ["The defect overlaps its images, so this value depends on the cell's size. In r²SCAN+rVV10 it moves by +0.18 eV from Γ to the zone's boundary. In r²SCAN+rVV10 and rev-vdW-DF2 a carrier spreads over the cell, unlike in HSE06. At the charge 0, r²SCAN+rVV10 has another shape or spin than HSE06, and rev-vdW-DF2 starts from that."]}}, "charge_with_the_Fermi_level_at_mid_gap": {"HSE06": "+1", "screened hybrid": "+1", "r²SCAN+rVV10": "+1", "rev-vdW-DF2": "+1"}, "charges_stable_within_the_gap": {"HSE06": [1, 0], "screened hybrid": [1, 0]}, "charge_transition_levels": [{"transition": "(+1/0)", "caution": "Some of these results are doubtful; see the notes after them.", "from_the_vacuum_eV": {"HSE06": -4.3, "screened hybrid": -4.32, "r²SCAN+rVV10": -4.41, "rev-vdW-DF2": -4.43, "r²SCAN+rVV10 with spin–orbit coupling": -4.42}, "above_the_valence_band_eV": {"HSE06": 1.26, "screened hybrid": 1.52, "r²SCAN+rVV10": 1.03, "rev-vdW-DF2": 0.97, "r²SCAN+rVV10 with spin–orbit coupling": 0.75}, "below_the_conduction_band_eV": {"HSE06": 0.53, "screened hybrid": 0.76, "r²SCAN+rVV10": 0.42, "rev-vdW-DF2": 0.4, "r²SCAN+rVV10 with spin–orbit coupling": 0.42}, "notes_on_the_results": {"caution": ["The defect overlaps its images, so this value depends on the cell's size. In r²SCAN+rVV10 it moves by +0.18 eV from Γ to the zone's boundary. In r²SCAN+rVV10, rev-vdW-DF2 and r²SCAN+rVV10 with spin–orbit coupling a carrier spreads over the cell, unlike in HSE06. At the charge 0, r²SCAN+rVV10 has another shape or spin than HSE06, and rev-vdW-DF2 starts from that."]}}], "agreement_of_the_methods": "HSE06, r²SCAN+rVV10 and rev-vdW-DF2 agree on the sign of the formation energy from the elements, and span 0.44 eV, or 30% of the largest. HSE06, screened hybrid, r²SCAN+rVV10 and rev-vdW-DF2 agree on its charge at mid-gap. From the vacuum, the 4 functionals' (+1/0) levels span 0.13 eV, or 7% of HSE06's gap.", "states": [{"charge": 1, "method": "HSE06", "net_spin_μB": 0, "structure": "One Cl lies 0.12 Å inwards from a site of Se, with 3 W at 2.47 Å.", "Bader_charges_e": ["Cl -0.58"], "one_electron_levels_in_the_gap_eV": {"HSE06": [], "r²SCAN+rVV10 with spin–orbit coupling": []}, "charge_correction_eV": 0.72, "nearest_atoms": ["Cl 0.00 0.00 1.52", "W 0.00 -1.94 -0.01", "W -1.68 0.97 -0.01", "W 1.68 0.97 -0.01", "Se 0.00 0.00 -1.64", "Se 3.35 0.00 1.64", "Se -3.35 0.00 1.64", "Se 1.67 -2.90 1.64", "Se 1.67 2.90 1.64", "Se -1.67 -2.90 1.64", "Se -1.68 2.90 1.64"]}, {"charge": 0, "method": "HSE06", "net_spin_μB": 1, "structure": "One Cl lies 0.07 Å outwards and 0.23 Å sideways from a site of Se, with 3 W at 2.48 (×2) and 2.94 Å.", "largest_moments_μB": ["W 0.76", "Cl 0.09", "W 0.06", "W 0.06"], "Bader_charges_e": ["Cl -0.60"], "one_electron_levels_in_the_gap_eV": {"HSE06": ["0.77: up, filled, 65% on W, 24% on Se, 11% on Cl"], "r²SCAN+rVV10 with spin–orbit coupling": []}, "nearest_atoms": ["Cl 0.00 0.00 1.71", "W -1.68 0.75 0.04", "W 1.68 0.75 0.04", "W 0.00 -2.29 -0.14", "Se 1.69 2.70 1.66", "Se -1.69 2.70 1.66", "Se 0.00 -0.24 -1.59", "Se 1.65 -3.13 1.60", "Se -1.65 -3.13 1.60", "Se -3.35 -0.24 1.66", "Se 3.35 -0.24 1.66"], "next_states_found": [{"higher_by_eV": {"HSE06": 0.04}, "net_spin_μB": 1, "structure": "One Cl lies 0.13 Å inwards from a site of Se, with 3 W at 2.49 Å."}]}], "lowest_neutral_shapes_of_the_search": [{"method": "r²SCAN+rVV10, roughly, in the small cell", "above_the_lowest_eV": 0.0, "net_spin_μB": 1, "structure": "One Cl lies 0.07 Å outwards and 0.22 Å sideways from a site of Se, with 3 W at 2.50 (×2) and 2.92 Å."}, {"method": "r²SCAN+rVV10, roughly, in the small cell", "above_the_lowest_eV": 0.01, "net_spin_μB": 1, "structure": "One Cl lies 0.10 Å inwards from a site of Se, with 3 W at 2.51 (×2) and 2.56 Å."}], "run_times": ["r²SCAN+rVV10 single point in our DFT code (48 atoms): 22 s on 4 vCPUs (AMD EPYC).", "r²SCAN+rVV10 rough relaxations of the search, up to eight in turn, in our DFT code, 14 runs (48 atoms): 35 to 7,649 s each on 4 vCPUs (AMD EPYC, Intel Xeon).", "relaxations with a learned potential, and not DFT (48 atoms): 8 s on one shared H100.", "relaxations with the learned potential PET-MAD, and not DFT (48 atoms): 66 s on 16 vCPUs (Intel Xeon).", "r²SCAN+rVV10 single point in our DFT code, 4 runs (108 atoms): 34 to 131 s each on 16 vCPUs (AMD EPYC).", "r²SCAN+rVV10 relaxation in our DFT code, 11 runs (108 atoms): 131 to 331 s each on 16 vCPUs (AMD EPYC, AMD EPYC 9755, Intel Xeon).", "HSE06 single point in our DFT code (108 atoms): 14 s on one H200.", "HSE06 relaxation in our DFT code, 4 runs (108 atoms): 12 to 30 s each on one H100.", "HSE06 search for a lower electronic state in our DFT code, 3 runs (108 atoms): 45 to 88 s each on one H100.", "r²SCAN+rVV10 search for a lower electronic state in our DFT code, 3 runs (108 atoms): 270 to 535 s each on 16 vCPUs (AMD EPYC).", "screened hybrid single point in our DFT code (108 atoms): 32 s on one H200.", "screened hybrid single point with a search for a lower electronic state in our DFT code, 2 runs (108 atoms): 42 to 117 s each on one H100.", "rev-vdW-DF2 single point in our DFT code (108 atoms): 33 s on 16 vCPUs (AMD EPYC).", "rev-vdW-DF2 relaxation with a search for a lower electronic state in our DFT code, 2 runs (108 atoms): 71 to 284 s each on 16 vCPUs (AMD EPYC).", "r²SCAN+rVV10 spin–orbit single point in our DFT code (108 atoms): 16 s on one H200.", "r²SCAN+rVV10 spin–orbit single point with a search for a lower electronic state in our DFT code, 2 runs (108 atoms): 21 to 70 s each on one H100."]}